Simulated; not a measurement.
{"material": "amorphous Sn₆₉Al₁₉In₁₂ oxide", "family": "amorphous oxide semiconductors", "design": {"base": "Sn", "second": "Al", "second_percent": 19, "third": "In", "third_percent": 12, "fourth": null, "fourth_percent": 0}, "nominal_atomic_percent": {"Al": 6.68, "In": 4.22, "O": 64.85, "Sn": 24.25}, "method": "One cell of this glass, which learned potentials quenched from the melt and DFT then relaxed. One cell's values scatter about the glass's. Springs kept the hot anions from pairing. So fast a quench leaves more disorder than a real glass has, and the composition may really crystallise or unmix. VASP then calculated the cells in r²SCAN+rVV10 at one k-point, without spin. A cell counts as relaxed if no force is over 0.15 eV/Å. A learned potential proposes how the ions follow a strain or a field, and directions in which it slides are pinned. That can leave one cell's modulus a fifth too high. The moduli are Voigt's averages, an upper bound. Neighbours are counted within 1.32 times the cation's usual distance to its three nearest anions, and their means are over the cations. The mean bond length averages each kind of bond's median. The formation energy is from the elements' crystals and molecules, whose runs had their own cutoff and k-meshes, with no correction. The electrons' responses are plain r²SCAN's. ε∞ is from our DFT code, by perturbation theory on a 3×3×3 mesh, with the cells as VASP had relaxed them. The ions' part of κ is VASP's, with Born charges from a finite field at one k-point. The spectrum is VASP's, of independent electrons on a 3×3×3 mesh, with the empty bands raised by HSE06's shift. Tauc's line is fitted where α is 30,000 to 200,000 per cm, and no gap is given where it ends well below the cells' lowest transitions. The index is at 633 nm, from our DFT code's ε∞, with that spectrum's dispersion.", "check_against_measurements": {"summary": "Against measurements on dense films and bulk glasses of oxides and oxynitrides, this method's mean error, and its root-mean-square error in a change, were: density 1% low and 5% (45 cases); Young's modulus 18% low and 21% (29 cases); index 1% high and 3% (34 cases); dielectric constant κ 3% low and 37% (76 cases); Tauc gap 13% low and 23% (31 cases, and 1 with no value). Over amorphous materials of all sorts, they were 1% high and 2% for 50 bond lengths, and 1% high and 13% for 53 coordination numbers. No formation energy or thermal conductivity was compared. Those cases had ε∞ from VASP's finite field at one k-point, so the index and κ with our DFT code's ε∞ haven't been compared with measurements.", "properties": {"density": {"bar": "met", "least_change_taken_as_resolved": "12%"}, "Young's modulus": {"bar": "missed, with an error in a change of 21% (23% among films), against a bar of 11% and 64% for predicting no change", "least_change_taken_as_resolved": "26%"}, "refractive index": {"bar": "missed, with an error in a change of 4.1% among films, against a bar of 3.5% and 19% for predicting no change", "least_change_taken_as_resolved": "7%"}, "dielectric constant κ": {"bar": "missed, with an error in a change of 37% (45% among films), against a bar of 15% and 90% for predicting no change", "least_change_taken_as_resolved": "57%"}, "mean bond length": {"bar": "missed, with an error in a change of 2.7% among films, against a bar of 2% and 22% for predicting no change", "least_change_taken_as_resolved": "4%"}, "mean coordination number": {"bar": "missed, with an error in a change of 13% (15% among films), against a bar of 10% and 69% for predicting no change", "least_change_taken_as_resolved": "17%"}}}, "atoms_in_the_cell": {"Al": 7, "In": 5, "O": 66, "Sn": 24}, "density_g_per_cm3": 6.278, "youngs_modulus_gpa": 148.96, "mean_coordination": 5.806, "mean_bond_length_angstrom": 2.055, "formation_energy_ev_per_atom": -1.991, "static_dielectric_constant": 14.281, "refractive_index": 2.087, "bulk_modulus_gpa": 118.766, "shear_modulus_gpa": 57.694, "electronic_dielectric_constant": 4.163, "hse06_gap_between_levels_at_gamma_ev": 2.48, "failures": [], "structure_from_the_learned_potential": {"cubic_cell_side_angstrom": 10.743, "positions_angstrom": {"Al": [[6.096, 5.638, 7.878], [9.651, 1.949, 9.767], [3.887, 10.052, 0.292], [9.246, 6.911, 1.267], [6.322, 7.985, 9.647], [7.094, 0.695, 4.616], [5.327, 3.202, 4.964]], "In": [[10.33, 1.834, 4.418], [1.038, 8.475, 10.214], [10.398, 8.792, 4.052], [3.946, 8.643, 7.816], [10.543, 9.964, 7.195]], "O": [[6.962, 3.595, 5.643], [5.35, 6.436, 9.331], [2.764, 6.267, 3.812], [8.726, 9.151, 7.654], [2.485, 1.416, 7.206], [5.405, 4.087, 0.475], [4.737, 6.585, 1.659], [0.467, 2.603, 9.268], [4.228, 10.143, 6.374], [5.938, 1.884, 3.965], [7.467, 9.338, 10.123], [1.99, 10.114, 0.499], [7.672, 6.705, 8.621], [9.838, 4.525, 8.428], [7.049, 4.149, 8.399], [3.549, 3.807, 5.145], [4.625, 0.922, 0.71], [2.731, 7.638, 9.135], [3.591, 1.016, 4.458], [7.564, 3.849, 2.614], [0.434, 6.822, 8.66], [1.606, 4.522, 7.665], [10.319, 2.279, 2.185], [4.822, 8.575, 10.556], [2.267, 7.425, 1.081], [10.107, 5.537, 0.173], [5.467, 4.77, 3.966], [1.1, 2.933, 5.351], [3.616, 2.558, 9.083], [2.031, 1.922, 0.427], [8.249, 8.544, 4.912], [5.015, 2.449, 6.637], [10.403, 8.004, 6.11], [3.557, 10.55, 9.203], [1.446, 1.042, 3.357], [7.652, 6.025, 0.64], [7.234, 0.642, 6.361], [8.603, 3.092, 10.639], [1.635, 4.079, 2.553], [4.057, 9.655, 2.126], [9.364, 2.659, 6.351], [1.847, 9.193, 6.94], [9.89, 8.276, 0.286], [10.173, 10.063, 2.417], [2.667, 4.846, 10.421], [9.934, 4.261, 4.159], [6.0, 8.9, 8.095], [8.756, 1.192, 8.463], [4.605, 4.996, 7.084], [9.926, 0.62, 0.16], [8.889, 5.605, 6.098], [0.249, 10.704, 5.346], [8.476, 1.331, 3.811], [6.261, 10.179, 3.691], [7.372, 6.297, 3.331], [0.892, 5.731, 5.564], [0.603, 10.347, 9.009], [6.37, 6.595, 6.324], [10.318, 6.911, 2.819], [1.916, 8.921, 3.991], [7.405, 0.625, 1.333], [3.953, 2.654, 2.447], [6.2, 1.227, 8.679], [7.996, 8.297, 1.975], [3.316, 7.168, 6.42], [4.933, 7.749, 4.112]], "Sn": [[2.453, 2.752, 3.781], [6.806, 8.254, 3.582], [8.698, 9.861, 0.921], [4.497, 0.874, 7.713], [3.291, 7.908, 2.781], [3.755, 6.652, 10.601], [0.793, 4.884, 9.558], [3.812, 2.923, 0.416], [1.892, 1.133, 9.256], [0.804, 5.507, 3.54], [8.024, 4.772, 4.447], [8.396, 2.224, 1.849], [2.388, 10.403, 5.321], [0.747, 0.689, 1.542], [4.443, 6.052, 5.207], [4.815, 0.711, 2.752], [8.3, 7.432, 6.679], [6.16, 5.194, 1.947], [7.524, 2.484, 7.284], [3.245, 3.491, 7.187], [7.376, 10.385, 8.375], [1.372, 7.165, 6.914], [8.382, 4.998, 9.774], [10.547, 4.245, 6.444]]}}, "structure_relaxed_by_dft": {"cubic_cell_side_angstrom": 10.728, "positions_angstrom": {"Al": [[6.085, 5.633, 7.864], [9.633, 1.944, 9.751], [3.876, 10.039, 0.279], [9.233, 6.897, 1.275], [6.322, 7.973, 9.627], [7.083, 0.688, 4.606], [5.325, 3.202, 4.946]], "In": [[10.318, 1.843, 4.408], [1.028, 8.454, 10.199], [10.388, 8.788, 4.053], [3.946, 8.625, 7.812], [10.527, 9.972, 7.185]], "O": [[6.95, 3.603, 5.631], [5.342, 6.428, 9.315], [2.759, 6.26, 3.808], [8.721, 9.139, 7.648], [2.483, 1.405, 7.18], [5.398, 4.092, 0.472], [4.735, 6.59, 1.654], [0.465, 2.599, 9.26], [4.235, 10.127, 6.367], [5.939, 1.887, 3.946], [7.455, 9.329, 10.107], [1.985, 10.085, 0.504], [7.659, 6.696, 8.619], [9.818, 4.51, 8.427], [7.034, 4.147, 8.387], [3.549, 3.8, 5.139], [4.621, 0.922, 0.692], [2.72, 7.612, 9.118], [3.596, 1.011, 4.442], [7.553, 3.845, 2.612], [0.422, 6.808, 8.657], [1.613, 4.515, 7.673], [10.306, 2.279, 2.169], [4.811, 8.569, 10.516], [2.258, 7.401, 1.077], [10.093, 5.523, 0.193], [5.433, 4.764, 3.945], [1.108, 2.929, 5.361], [3.62, 2.556, 9.056], [2.031, 1.911, 0.415], [8.235, 8.54, 4.918], [5.023, 2.442, 6.618], [10.391, 7.993, 6.102], [3.546, 10.535, 9.185], [1.445, 1.047, 3.345], [7.636, 6.017, 0.652], [7.216, 0.639, 6.35], [8.58, 3.082, 10.621], [1.635, 4.08, 2.546], [4.049, 9.645, 2.111], [9.341, 2.663, 6.336], [1.844, 9.189, 6.941], [9.865, 8.26, 0.283], [10.163, 10.045, 2.41], [2.666, 4.827, 10.41], [9.929, 4.25, 4.135], [6.007, 8.882, 8.068], [8.752, 1.189, 8.442], [4.597, 4.991, 7.075], [9.897, 0.616, 0.16], [8.896, 5.601, 6.096], [0.253, 10.698, 5.334], [8.47, 1.318, 3.807], [6.25, 10.16, 3.688], [7.367, 6.288, 3.341], [0.898, 5.718, 5.568], [0.6, 10.332, 9.002], [6.368, 6.583, 6.311], [10.298, 6.909, 2.826], [1.924, 8.913, 3.997], [7.374, 0.621, 1.339], [3.945, 2.649, 2.427], [6.195, 1.23, 8.676], [7.975, 8.284, 1.98], [3.306, 7.158, 6.416], [4.92, 7.74, 4.112]], "Sn": [[2.453, 2.751, 3.772], [6.794, 8.238, 3.592], [8.677, 9.844, 0.924], [4.5, 0.872, 7.701], [3.283, 7.901, 2.775], [3.749, 6.63, 10.585], [0.788, 4.875, 9.56], [3.814, 2.914, 0.401], [1.886, 1.13, 9.23], [0.805, 5.505, 3.543], [8.032, 4.768, 4.445], [8.379, 2.219, 1.848], [2.391, 10.399, 5.326], [0.746, 0.684, 1.532], [4.426, 6.046, 5.197], [4.82, 0.707, 2.734], [8.29, 7.422, 6.676], [6.143, 5.189, 1.958], [7.503, 2.488, 7.269], [3.245, 3.485, 7.171], [7.37, 10.376, 8.359], [1.366, 7.161, 6.915], [8.36, 4.987, 9.771], [10.542, 4.235, 6.454]]}}, "run_times": ["melt and quench on the learned potential PET-MAD-S 1.6 (102 atoms): 7,027 s on 4 vCPUs (Intel Xeon).", "r²SCAN response to a field in our DFT code, 4 runs (97 to 102 atoms): 25 to 28 s each on one H100."]}